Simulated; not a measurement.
{"formula": "C17H11Cl2CuN3", "space_group": "P-1", "property": "relaxed structure and formation energy", "method": {"name": "r²SCAN+rVV10", "program": "dft", "known_error": "On molecular and organic crystals with hydrogen in our tests, none with a Hubbard U, it put 14 formation energies 0.1 eV per atom below their measured enthalpies, and made volumes 5% too small, on average. Its competing phases and elements may have used any of our builds. Put on one zero, their energies agreed within 0.13 meV per atom in nine of ten, but about one magnetic run in fifty ended in another state."}, "notes": ["The hull is built from a list of measured and predicted phases of these elements, in the same method. Most of those were relaxed by a learned potential and then loosely by DFT, which in a few left the potential's cell as it was.", "In our tests the cohesive energies of 22 transition metals missed by 0.4 eV per atom on average, and a compound carries its elements' errors in proportion.", "The formation energy leaves out zero-point energy, which matters with so much hydrogen.", "The cohesive energy is relative to free atoms, and not to free molecules.", "An organic compound can lie far above the hull and still keep, since its bonds change only over high barriers.", "The groups are judged by their atoms' distances, and leave out bonds to metals.", "A label such as C1 counts that element's sites, in the structure's order.", "The formation energy is relative to fcc Cu, graphite, N₂ molecules, H₂ molecules and Cl₂ molecules.", "Our list of phases has no other structure of this formula, so none was compared.", "r²SCAN binds monovalent Cu in halides too weakly against divalent Cu and the metal, by 0.3 to 0.5 eV for each Cu atom in our tests against measurement. So it makes the real CuCl, CuBr and CuI unstable, and halides with less Cu too stable.", "Without a U, the gap in r²SCAN+rVV10 of a compound with moments on an open d shell can be several times too narrow.", "r²SCAN+rVV10 can choose the wrong magnetic order, or give one to a crystal that really has none."], "caution": "Some of these results are doubtful; see the notes after them.", "structure": {"cell": {"a": 7.245, "b": 8.773, "c": 11.977, "alpha": 103.78, "beta": 98.34, "gamma": 101.28}, "sites": [["Cu", "2i", 0.0054, 0.2349, 0.2164], ["C", "2i", 0.0176, 0.9523, 0.2859], ["C", "2i", 0.0244, 0.2107, 0.7139], ["C", "2i", 0.0691, 0.7487, 0.3846], ["C", "2i", 0.1466, 0.0747, 0.3792], ["C", "2i", 0.1581, 0.3189, 0.8119], ["C", "2i", 0.1802, 0.098, 0.8962], ["C", "2i", 0.1952, 0.8655, 0.4745], ["C", "2i", 0.2035, 0.7645, 0.0208], ["C", "2i", 0.2348, 0.2636, 0.9027], ["C", "2i", 0.239, 0.0154, 0.9833], ["C", "2i", 0.238, 0.0321, 0.4748], ["C", "2i", 0.2816, 0.3461, 0.4585], ["C", "2i", 0.3271, 0.8316, 0.1294], ["C", "2i", 0.3605, 0.1599, 0.5656], ["C", "2i", 0.3622, 0.0908, 0.0911], ["C", "2i", 0.3793, 0.3164, 0.5582], ["C", "2i", 0.4072, 0.9969, 0.1647], ["N", "2i", 0.0599, 0.9964, 0.802], ["N", "2i", 0.1608, 0.8536, 0.9496], ["N", "2i", 0.1708, 0.2279, 0.3698], ["H", "2i", 0.0355, 0.6237, 0.3868], ["H", "2i", 0.134, 0.6366, -0.0099], ["H", "2i", 0.1986, 0.4454, 0.8136], ["H", "2i", 0.2611, 0.8315, 0.5494], ["H", "2i", 0.2919, 0.468, 0.4512], ["H", "2i", 0.3326, 0.3464, 0.9797], ["H", "2i", 0.3546, 0.7524, 0.1836], ["H", "2i", 0.4228, 0.2201, 0.1184], ["H", "2i", 0.4355, 0.1349, 0.6418], ["H", "2i", 0.4661, 0.4175, 0.6293], ["H", "2i", 0.5058, 0.0565, 0.248], ["Cl", "2i", 0.2008, 0.4517, 0.189], ["Cl", "2i", 0.2378, 0.6603, 0.6938]], "relaxed_in": "r²SCAN+rVV10", "before_relaxation": {"source": "a measured one from the Crystallography Open Database", "space_group": "P-1", "cell": {"a": 7.452, "b": 8.819, "c": 12.129, "alpha": 103.26, "beta": 99.04, "gamma": 101.36}, "sites": [["Cu", "2i", 0.0081, 0.2382, 0.2174], ["C", "2i", 0.0176, 0.9533, 0.2879], ["C", "2i", 0.025, 0.2092, 0.7124], ["C", "2i", 0.0671, 0.7503, 0.3857], ["C", "2i", 0.1458, 0.075, 0.3808], ["C", "2i", 0.156, 0.3158, 0.8099], ["C", "2i", 0.1768, 0.0952, 0.893], ["C", "2i", 0.1915, 0.866, 0.4745], ["C", "2i", 0.1993, 0.7656, 0.0224], ["C", "2i", 0.231, 0.2598, 0.9], ["C", "2i", 0.2359, 0.013, 0.9811], ["C", "2i", 0.2356, 0.0318, 0.4755], ["C", "2i", 0.2814, 0.3452, 0.4591], ["C", "2i", 0.322, 0.8339, 0.1293], ["C", "2i", 0.3573, 0.1589, 0.5655], ["C", "2i", 0.3588, 0.0893, 0.0866], ["C", "2i", 0.3773, 0.3147, 0.558], ["C", "2i", 0.4033, 0.9978, 0.1618], ["N", "2i", 0.0591, 0.9944, 0.7997], ["N", "2i", 0.1562, 0.8522, 0.9493], ["N", "2i", 0.1705, 0.2283, 0.3711], ["H", "2i", 0.0415, 0.6418, 0.3891], ["H", "2i", 0.144, 0.6535, 0.0005], ["H", "2i", 0.1927, 0.4266, 0.8136], ["H", "2i", 0.2511, 0.8351, 0.5381], ["H", "2i", 0.2963, 0.4532, 0.455], ["H", "2i", 0.318, 0.3316, 0.9658], ["H", "2i", 0.3499, 0.7694, 0.1795], ["H", "2i", 0.4117, 0.2018, 0.1071], ["H", "2i", 0.4251, 0.137, 0.6308], ["H", "2i", 0.4555, 0.401, 0.6194], ["H", "2i", 0.488, 0.0468, 0.2344], ["Cl", "2i", 0.1981, 0.4534, 0.1899], ["Cl", "2i", 0.2357, 0.6644, 0.6967]]}}, "values": {"formation_energy_eV_per_atom": -0.068, "energy_above_hull_meV_per_atom": 224, "cohesive_energy_eV_per_atom": 5.3, "band_gap_eV": 1.39, "gap_is_direct": false, "least_direct_gap_eV": 1.41, "density_g_per_cm3": 1.83, "volume_Å3_per_atom": 10.45, "magnetic_order": "antiferromagnetic", "kind_of_order_is_decided_in_this_method": false, "net_moment_μB_per_formula_unit": 0.0, "covalent_groups_of_non_metals_per_formula_unit": {"C17H11N3": 1}, "dimensions_of_bonding": 0, "is_polar": false, "nearest_neighbours_Å": {"C–H": 1.08, "C–N": 1.32, "C–C": 1.37, "Cu–N": 1.94, "Cu–Cl": 2.26}, "neighbours": {"Cu": "3 N (1 at 1.94, 1 at 2.05 and 1 at 2.06 Å) and 2 Cl at 2.26 and 2.41 Å", "C1, C4, C6 and C10": "1 N at 1.33 to 1.36 Å and 2 C at 1.39 to 1.47 Å", "C2 and C11": "3 C at 1.40 to 1.43 Å", "C3, C5, C7, C9, C13, C14, C15, C16 and C17": "1 H at 1.08 to 1.09 Å and 2 C at 1.37 to 1.43 Å (C–C–C 119 to 122°)", "C8 and C12": "1 H at 1.08 Å, 1 N at 1.32 to 1.33 Å and 1 C at 1.39 to 1.40 Å (N–C–C 122°)", "N1, N2 and N3": "2 C at 1.32 to 1.36 Å (118 to 122° apart) and 1 Cu at 1.94 to 2.06 Å", "H1, H2, H3, H4, H5, H6, H7, H8, H9, H10 and H11": "1 C at 1.08 to 1.09 Å", "Cl1 and Cl2": "1 Cu at 2.26 to 2.41 Å"}, "lowest_mixture_of_other_formulas": [{"formula": "C", "share_of_atoms": 0.5}, {"formula": "NH4Cl", "space_group": "P-43m", "share_of_atoms": 0.353, "formation_energy_eV_per_atom": -0.706, "structure_is_from": "the Materials Project"}, {"formula": "NH3", "space_group": "P2_13", "share_of_atoms": 0.118, "formation_energy_eV_per_atom": -0.365, "structure_is_from": "the Materials Project"}, {"formula": "Cu", "share_of_atoms": 0.029}], "energy_above_that_mixture_meV_per_atom": 224}, "measured": ["Measured at 150 K: a = 7.452 Å, b = 8.819 Å, c = 12.129 Å, α = 103.26°, β = 99.04° and γ = 101.36° (Krause et al., Acta Crystallographica C, 2013; COD 2018968). The relaxed volume is 4.5% smaller. In the measured cell, the relaxed fractional coordinates put every atom but H within 0.06 Å of its measured place, and every H within 0.19 Å. A measured place of H is often rough, above all where it was found with X-rays, which hardly see H and put it too near the atom that it is bonded to."], "notes_on_the_results": {"notes": ["DFT reaches this structure both by itself and after a learned potential has taken the relaxation's first steps. No distortion of lower symmetry was looked for, except any that an order of spins or orbitals brings, so the crystal may be unstable against one.", "The lowest orders that were compared lie within 1 meV per magnetic atom of each other, so in this method the crystal would order only below about 10 K, if at all, unless other pairs of spins couple more strongly.", "The strongest bonds, judged by their lengths, form separate CuC₁₇N₃H₁₁Cl₂ groups, and the shortest contact between those is H–H at 2.27 Å. Between atoms other than H it is C–C at 3.25 Å.", "The magnetic order is undecided, since the lowest states are too close to rank with confidence.", "The gap depends on the order: in r²SCAN+rVV10 and on the same k-points, another state, with a net moment of 1.0 μB per formula unit, has a gap that is 0.06 eV narrower.", "The band gap is indirect, from the zone-boundary point k = (0, 0.5, 0) to the zone-boundary point k = (0, 0, 0.5). The least direct gap lies at a point near k = (−0.02, 0.32, 0.27). Here k is in the reciprocal axes of the conventional cell."]}, "run_times": {"relaxation_and_ground_state": ["The learned potential PET-MAD, first guess at the structure, which DFT may not use (68 atoms): 36 s on 4 vCPUs (Intel Xeon).", "r²SCAN+rVV10 single point, 24 runs: from 6 s (68 atoms, 12 k-points, light settings) to 66 s (68 atoms, 18 k-points, spin-polarised) on 16 vCPUs, summing to 6.2 min.", "r²SCAN+rVV10 relaxation, 5 runs (68 atoms, spin-polarised): from 17 s (18 k-points, 2 steps) to 95 s (60 k-points, 2 steps) on 16 vCPUs (AMD EPYC), summing to 4.0 min.", "r²SCAN+rVV10 single point with band energies, 2 runs (68 atoms, 60 k-points, spin-polarised): 2.0 min (bands at 67 k-points) and 3.5 min (bands at 59 k-points) on 16 vCPUs.", "Together these used 4.2 vCPU-hours."]}}